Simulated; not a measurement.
{"formula": "LiCmF4", "space_group": "I4_1/a", "property": "band gap", "method": {"name": "HSE06, without phonons or spin–orbit coupling, but for the values that name the coupling", "program": "dft", "known_error": "We have no test on such magnets, and in our tests on four magnetic dioxides of actinides HSE06 missed the measured gap by 0.3 eV on average."}, "notes": ["HSE06's band edges were sought on its k-mesh, at points where the ground state's bands lie at or near their edges, and where its own levels pointed to a narrower gap. So a place that symmetry doesn't fix is usually taken from those bands, and is only rough.", "That is with the moments along c, and is only an estimate, since a magnet's band edges may be other states in the two methods.", "Coordinates of k are in the reciprocal axes of the conventional cell.", "The remaining notes are on the crystal's structure and ground state.", "Nearly all the compounds of Cm from which the hull is built are copies of like elements' compounds, so a missing competing phase is likelier than usual.", "r²SCAN can choose the wrong magnetic order, or give one to a crystal that really has none."], "structure": {"origin_choice": 2, "cell": {"a": 5.263, "c": 11.254}, "sites": [["Li", "4a", 0, 0.25, 0.125], ["Cm", "4b", 0, 0.25, 0.625], ["F", "16f", 0.155, 0.0259, 0.7957]], "relaxed_in": "r²SCAN", "starting_structure": "a guess, made by putting other elements into another crystal's structure, with its cell estimated from like compounds, by learned potentials and a fit to DFT's volumes"}, "values": {"band_gap_eV": 7.51, "gap_type": "indirect", "valence_top_at": "near k = (0.12, 0.39, 1)", "conduction_bottom_at": "Γ", "least_direct_gap_eV": 7.56, "least_direct_gap_at": "Γ", "band_gap_with_spin_orbit_eV": 6.57}, "ground_state": {"method": "r²SCAN", "program": "dft", "energy_above_hull_meV_per_atom": 18, "band_gap_eV": 4.93, "band_gap_with_spin_orbit_eV": 3.99, "magnetic_order": "antiferromagnetic"}, "notes_on_the_results": {"notes": ["The gap with spin–orbit coupling is HSE06's, less the 0.94 eV that the coupling takes from the gap in r²SCAN on this structure.", "The remaining notes are on the crystal's structure and ground state.", "The crystal's relaxation began in space group C2/c with 12 atoms in the primitive cell, and ended within 0.03 Å of the higher symmetry of space group I4_1/a."]}, "run_times": {"this_property": ["HSE06 single point with band energies (12 atoms, 32 k-points, bands at 9 k-points, spin-polarised): 2.5 min on 16 vCPUs (Intel Xeon)."]}}